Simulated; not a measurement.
{"film": "amorphous In–Ga oxide (In:Ga = 1:5)", "defect": "one H in an oxygen vacancy", "method": "Plane-wave PAW DFT in VASP 6.6.1, with the potentials In_d, Ga_d_GW, Zn, O and H, at 450 eV, in a periodic amorphous cell of about 72 metal atoms, made self-consistent at the one k-point (¼, ¼, ¼). Each run begins with a rough one in PBEsol, which in a charged cell gives a BRMIX warning, as it starts from neutral atoms. Every run is a single point at a structure that r²SCAN relaxed in our DFT code, in a cell that a learned potential had quenched. A defect's structure is a minimum from a search about one site. It needn't be the lowest there, nor its charge the stable one. The cell has one defect for about 100 O, and a uniform background cancels any charge. Its O are matched to the perfect film's by the least movement, which also names any vacant site, and a distance from the defect is from the nearest of that site and its H. r²SCAN and LAK are meta-GGAs, and HSE06 is a screened hybrid. A shift is a core electron's binding energy, as XPS sees it, less its element's mean in the perfect cell. An initial-state shift has no hole, and is that of the depth of r²SCAN's 1s level, for the metals too. A shift with the hole comes from the cost in total energy of taking an electron from one atom's O 1s, In 3d, Ga 2p or Zn 2p shell and out of the cell, while the valence electrons relax, without spin, and the atoms and the other core electrons are held. That cost less the 1s level's depth is set against its mean over eight O, or two atoms of that metal, drawn at random from the perfect cell, and the difference is added to the initial-state shift. A defect's cell is aligned with the perfect one on the levels of the half of the atoms that lie furthest from the defect. The atoms described are any hydroxyl's O, the nearest metal to any H on metal and, where electrons are trapped, the nearby metal or pair of metals whose spheres gain most s electrons in r²SCAN. Beside an H, those must also match the metals that hold the electrons in our DFT code. If that leaves no O or no metal, the most changed one is added, which is that within 4 Å whose 1s level the defect moves most, up or down. In, Ga and Zn count as bonded to O within 2.65, 2.35 and 2.5 Å, and to H within 2.45, 2.2 and 2.25, and H to O within 1.3.", "film's_making": "The film is modelled by 8 cubic, periodic and stoichiometric cells of 180 atoms, with no surface and no hydrogen of their own. A learned potential cooled each from a melt, at 10 K/ps from 1,900 to 700 K, at no pressure. r²SCAN relaxed the cells to zero pressure, though a cube keeps a shear stress of about 1 GPa, and aged them: it put a vacancy (neutral, and +2) or a proton at each O, or a hydride beside each metal atom, relaxed, undid that and relaxed again, and kept any form that was over 0.04 eV lower with no O–O or metal–metal bond. A wider search can still find lower ones. A sputtered or ALD film isn't made so, and its structure may differ.", "known_errors": "An initial-state shift can have the wrong sign beside a defect: in our first 450 or so defects, r²SCAN's hole added 0.4 to 1.0 eV at a hydroxyl, and took 0.3 to 1.0 eV from a metal with trapped electrons, 0.2 ± 0.1 from a hydride's metal and 0.1 ± 0.2 from an O beside a vacancy. Beside a charged defect that was alone, with no free carriers, the shifts would be roughly 0.2 eV higher for each positive charge and lower for each negative one, which can be 100% of them, and that isn't added. The few drawn atoms leave the zero of the shifts with a hole unsure by about 0.04 eV, or 8% of a shift of 0.5 eV. In five defects' cells, a cutoff of 600 eV or four k-points moved r²SCAN's shifts by at most 0.01 eV, or 2% of their mean size. Between gases, such shifts were within about 5% of those of PySCF with all electrons, though each metal had only two or three gases. No larger cell was tried, and no second code has repeated a film.", "lab_check": "Against hydroxyls' measured O 1s shifts in eight crystalline hydroxides and oxyhydroxides, r²SCAN's were 14% (0.16 eV) off on average, mostly too small, which passes our bar of 25%. LAK's and HSE06's were 12% off. In amorphous InGaZnO₄, ZnGa₂O₄ and ZnAl₂O₄, seven separations of O 1s from a metal's line, less the same in that metal's own oxide, were 92% (0.23 eV) off in r²SCAN, which misses that bar, though the sources themselves scatter by 0.1 to 0.3 eV. The shifts of metal–metal bonds in GaSe and InSe had the right sign and were 33% too small, but are too few for a test. No shift at a vacancy or a hydride was checked.", "series": "XPS shifts: single H atoms in oxygen vacancies in amorphous In–Ga oxide (In:Ga = 1:5)", "cell": {"name": "cell 4, site 140", "atoms_with_no_defect": "In12 Ga60 O108", "side_Å": 13.06, "film's_density_g/cm³": 5.5}, "charge": "−1", "hydrogen_is": "H on metal", "metals_about_the_vacant_site_in_the_perfect_film": "Ga4", "atoms_within_4_Å_of_the_defect_or_described_below,_by_their_numbers_in_this_cell,_xyz_in_Å": "the vacant site: -2.68 0.03 -1.21; H 179: 0.00 0.00 0.00; Ga 15: -2.45 0.63 0.03; Ga 40: -3.60 -1.21 -1.09; Ga 29: -0.04 -1.25 1.17; Ga 66: 1.42 -0.13 -1.00; O 164: -1.40 1.26 -1.44; O 131: 1.45 -1.75 0.01; O 140: -1.73 -0.44 1.51; Ga 23: -1.02 0.19 -2.88; O 139: 1.79 1.56 -0.18; O 127: -2.36 -2.60 -1.66; O 117: 0.55 -0.79 -2.54; O 159: -2.20 -0.88 -3.78; O 82: -4.84 -1.04 -2.58; Ga 37: 0.57 2.67 0.56; O 154: -0.44 1.99 1.96; O 137: -2.85 2.28 0.75; O 175: 1.25 -1.19 2.57; O 151: -4.48 -2.25 0.26; O 100: -0.98 -2.94 1.25; O 143: -4.73 2.77 -1.66; Ga 34: -4.68 0.17 -4.02; O 126: -4.98 0.39 1.47; O 157: -3.49 1.45 -4.39; O 74: 3.09 0.18 -1.84; O 81: -0.55 3.60 -0.54; O 91: -0.53 1.75 -3.68; Ga 52: 2.86 -0.17 2.41; Ga 59: -2.01 -2.77 -3.63; Ga 48: -0.71 3.08 -2.35; Ga 53: 0.50 1.63 3.46; Ga 44: -1.59 -3.64 -0.36; Ga 31: 1.95 -3.43 -0.35", "about_this_form": ["A wider search in r²SCAN has since found a lower form at this site and charge.", "Its H is bonded as at charge +1, and metals nearby trap the two further electrons. Except in Ga-rich films with no In, such forms nearly always lie over their site's form at +1 in HSE06, even with the Fermi level at the conduction edge."], "atoms": [{"line": "O 1s of atom 140", "is": "the most changed O within 4 Å", "neighbours_(and_how_many_O_each_metal_has)": "Ga at 1.90 Å (4 O), Ga at 1.97 Å (3 O), In at 2.12 Å (6 O)", "from_the_defect_Å": 2.34, "in_the_perfect_film": "Ga at 1.84 Å (4 O), Ga at 1.85 Å (4 O), In at 2.19 Å (6 O)", "moved_from_there_Å": 0.24, "initial-state_shift_in_r²SCAN_eV": -0.57, "of_which_the_change_from_the_perfect_film_eV": -0.84, "shift_with_the_hole_eV": {"r²SCAN": -0.93, "LAK": -0.96, "HSE06": -0.98}}, {"line": "Ga 2p of atom 29", "is": "the nearest metal to an H on metal", "neighbours": "O at 1.90, 1.91, 1.93 and 1.94 Å; H at 1.71 Å; nearest metal Ga at 2.84 Å", "from_the_defect_Å": 1.71, "in_the_perfect_film": "O at 1.84, 1.84, 1.85 and 1.87 Å; nearest metal Ga at 3.07 Å", "moved_from_there_Å": 0.36, "initial-state_shift_in_r²SCAN_eV": 0.05, "of_which_the_change_from_the_perfect_film_eV": -0.37, "shift_with_the_hole_eV": {"r²SCAN": -0.19, "LAK": -0.17, "HSE06": -0.2}}, {"line": "Ga 2p of atom 40", "is": "a metal with a share of the trapped electrons", "neighbours": "O at 1.91, 1.94 and 1.95 Å; nearest metal Ga at 2.43 Å", "from_the_defect_Å": 1.55, "in_the_perfect_film": "O at 1.82, 1.85, 1.87 and 1.89 Å; nearest metal Ga at 3.13 Å", "moved_from_there_Å": 0.41, "s_electrons_gained_in_r²SCAN": 0.14, "initial-state_shift_in_r²SCAN_eV": 0.08, "of_which_the_change_from_the_perfect_film_eV": -0.21, "shift_with_the_hole_eV": {"r²SCAN": -0.31, "LAK": -0.32, "HSE06": -0.35}}, {"line": "Ga 2p of atom 15", "is": "a metal with a share of the trapped electrons", "neighbours": "O at 1.84, 1.91 and 1.97 Å; nearest metal Ga at 2.43 Å", "from_the_defect_Å": 1.39, "in_the_perfect_film": "O at 1.81, 1.85, 1.87 and 1.89 Å; nearest metal Ga at 2.97 Å", "moved_from_there_Å": 0.64, "s_electrons_gained_in_r²SCAN": 0.08, "initial-state_shift_in_r²SCAN_eV": -0.22, "of_which_the_change_from_the_perfect_film_eV": -0.17, "shift_with_the_hole_eV": {"r²SCAN": -0.66, "LAK": -0.7, "HSE06": -0.72}}], "other_atoms_within_4_Å": {"columns": "the atom (and its neighbours), its distance from the defect in Å, its initial-state shift in r²SCAN, and the change in that from the perfect film, in eV", "rows": ["Ga 66 (4 O and 1 H, was 5 O) 1.74 0.06 0.15", "O 164 (Ga3, was Ga4) 1.79 -0.59 -0.36", "O 131 (Ga3) 2.27 -0.18 -0.70", "Ga 23 (4 O, was 5 O) 2.36 -0.20 -0.26", "O 139 (InGa2) 2.38 -0.05 0.24", "O 127 (Ga3) 2.68 0.17 0.05", "O 117 (Ga3) 2.72 0.29 0.38", "O 159 (Ga3) 2.77 0.26 0.39", "O 82 (Ga3) 2.77 0.56 -0.22", "Ga 37 (4 O, was 5 O) 2.79 -0.16 -0.10", "O 154 (Ga3) 2.83 0.03 -0.13", "O 137 (InGa2) 2.99 -0.56 -0.21", "O 175 (InGa2) 3.09 0.07 -0.22", "O 151 (Ga3) 3.25 0.35 -0.39", "O 100 (Ga3) 3.34 0.30 -0.18", "O 143 (In2Ga) 3.45 -0.03 -0.03", "Ga 34 (4 O) 3.46 0.05 -0.14", "O 126 (Ga3) 3.56 -0.74 -0.08", "O 157 (InGa) 3.58 -0.69 -0.25", "O 74 (InGa2) 3.60 0.03 -0.11", "O 81 (Ga3) 3.68 -0.17 -0.35", "O 91 (Ga3) 3.70 -0.38 -0.71", "Ga 52 (4 O) 3.75 0.02 -0.11", "Ga 59 (5 O) 3.76 -0.12 0.11", "Ga 48 (5 O, was 4 O) 3.81 -0.49 -0.29", "Ga 53 (4 O) 3.86 -0.17 -0.06", "Ga 44 (4 O) 3.92 0.46 -0.01", "Ga 31 (5 O) 3.96 0.10 -0.29"]}, "initial-state_shifts_in_r²SCAN_of_the_cell's_107_O": {"mean_change_from_the_perfect_film_of_the_19_within_4_Å_eV": -0.2, "greatest_eV": {"here": 1.12, "at_the_same_sites_in_the_perfect_film": 1.01}, "number_over_+0.8_eV": {"here": 3, "at_the_same_sites_in_the_perfect_film": 3}}, "rough_addition_to_the_shifts_beside_the_defect_if_it_were_alone,_with_no_background_or_free_carriers,_as_a_point_charge_in_the_film's_calculated_static_permittivity_eV": -0.22, "mean_seconds_for_one_hole_on_16_vCPUs,_with_the_last_two_starting_from_r²SCAN's_orbitals": {"the start in PBEsol": 256, "r²SCAN": 354, "LAK": 431, "HSE06": 2783}, "run_times": ["r²SCAN ground state, with core levels and field gradients, in VASP, 2 runs (180 atoms): 646 to 686 s each on 16 vCPUs (Intel Xeon).", "single points with a core hole in r²SCAN, then LAK, then HSE06, in VASP, 4 runs (180 atoms): 3,132 to 4,886 s each on 16 vCPUs (AMD EPYC, Intel Xeon).", "LAK ground state, with core levels and field gradients, in VASP (180 atoms): 596 s on 16 vCPUs (AMD EPYC).", "HSE06 ground state, with core levels and field gradients, in VASP (180 atoms): 3,001 s on 16 vCPUs (Intel Xeon)."]}